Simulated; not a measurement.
{"formula": "Sc5ZrZn6", "space_group": "Cmmm", "property": "electric field gradients and quadrupole couplings", "method": {"name": "r²SCAN", "program": "dft", "known_error": "In our tests on 74 crystals, none a known magnet or with a U, 83 quadrupole couplings lay typically 10% from the measured ones, but small ones can be far off, and in four salts with nearly degenerate d orbitals Fe's Mössbauer splittings were mostly 1.6 to 3 times too large."}, "notes": ["The gradients are for atoms at rest. Vzz is the tensor's principal value of largest size. A coupling is the size of eQVzz/h, for the isotope's tabulated quadrupole moment Q (Stone, IAEA, INDC(NDS)-0833, 2021). A site's number counts its element's sites in the structure's order.", "The gradients are those of the magnetic state, whose order, uneven filling of the orbitals or slight distortion can give a site a gradient or an asymmetry that the structure's symmetry forbids. Where it makes a site's atoms differ, the largest is given. An NQR line leaves out the hyperfine field of that order, which would split it.", "The remaining notes are on the crystal's structure and ground state.", "r²SCAN can give a metal moments that are too large, or that the real one lacks, and can choose the wrong order."], "caution": "Some of these results are doubtful; see the notes after them.", "structure": {"cell": {"a": 4.702, "b": 14.131, "c": 6.667}, "sites": [["Sc", "2a", 0, 0, 0], ["Sc", "4i", 0, 0.3335, 0], ["Sc", "4j", 0, 0.3336, 0.5], ["Zr", "2d", 0, 0, 0.5], ["Zn", "4l", 0, 0.5, 0.2467], ["Zn", "8n", 0, 0.1678, 0.2478]], "relaxed_in": "r²SCAN", "starting_structure": "a calculated one from the Alexandria database"}, "values": {"sites": {"Sc1": {"Vzz_1e21_V_per_m2": -1.47, "asymmetry": 0.28, "Vzz_axis": "along c", "isotope": "45Sc", "quadrupole_coupling_size_MHz": 7.81, "highest_NQR_line_MHz": 1.66}, "Sc2": {"Vzz_1e21_V_per_m2": 0.29, "asymmetry": 0.57, "Vzz_axis": "along c", "isotope": "45Sc", "quadrupole_coupling_size_MHz": 1.54, "highest_NQR_line_MHz": 0.319}, "Sc3": {"Vzz_1e21_V_per_m2": 0.67, "asymmetry": 0.37, "Vzz_axis": "along c", "isotope": "45Sc", "quadrupole_coupling_size_MHz": 3.58, "highest_NQR_line_MHz": 0.757}, "Zr": {"Vzz_1e21_V_per_m2": 1.37, "asymmetry": 0.61, "isotope": "91Zr", "quadrupole_coupling_size_MHz": 5.84, "highest_NQR_line_MHz": 1.65}, "Zn1": {"Vzz_1e21_V_per_m2": 0.92, "asymmetry": 0.44, "isotope": "67Zn", "quadrupole_coupling_size_MHz": 2.73, "highest_NQR_line_MHz": 0.79}, "Zn2": {"Vzz_1e21_V_per_m2": -0.79, "asymmetry": 0.05, "isotope": "67Zn", "quadrupole_coupling_size_MHz": 2.33, "highest_NQR_line_MHz": 0.698}}}, "ground_state": {"method": "r²SCAN", "program": "dft", "energy_above_hull_meV_per_atom": 9, "magnetic_order": "ferromagnetic"}, "notes_on_the_results": {"notes": ["At Zr, Zn1 and Zn2, a coarser mesh of k-points may change the gradient by up to a quarter, or by 0.04 × 10²¹ V/m² where it is small."]}, "run_times": {"this_property": ["r²SCAN single point with electric field gradients, 2 runs (12 atoms, spin-polarised): 31 s (384 k-points) and 76 s (900 k-points) on 16 vCPUs (AMD EPYC)."]}}